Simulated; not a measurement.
{"formula": "C18H18Cl2O", "space_group": "P-1", "property": "band gap", "method": {"name": "HSE06, without phonons or spin–orbit coupling, but for the values that name the coupling", "program": "dft", "known_error": "In our tests on crystals of molecules or rare-gas atoms, HSE06's gap was 2 to 4.6 eV narrower than our G₀W₀'s and 3.8 narrower than one measured band gap, though 0.3 above one edge of absorption."}, "notes": ["Coordinates of k are in the reciprocal axes of the conventional cell."], "structure": {"cell": {"a": 7.848, "b": 8.6, "c": 12.641, "alpha": 96.8, "beta": 107.08, "gamma": 110.68}, "sites": [["C", "2i", 0.0043, 0.1946, 0.4488], ["C", "2i", -0.0036, 0.9396, 0.8474], ["C", "2i", 0.0287, 0.8997, 0.6578], ["C", "2i", 0.0397, 0.1768, 0.2629], ["C", "2i", 0.1072, 0.3712, 0.4776], ["C", "2i", 0.1425, 0.357, 0.2923], ["C", "2i", 0.1741, 0.4507, 0.3994], ["C", "2i", 0.2127, 0.752, 0.2638], ["C", "2i", 0.2157, 0.4454, 0.206], ["C", "2i", 0.2845, 0.7525, 0.1676], ["C", "2i", 0.3258, 0.6449, 0.2512], ["C", "2i", 0.3528, 0.3752, 0.1741], ["C", "2i", 0.3531, 0.3556, 0.0633], ["C", "2i", 0.4114, 0.7692, 0.8888], ["C", "2i", 0.4068, 0.7452, 0.7768], ["C", "2i", 0.476, 0.3262, 0.2541], ["C", "2i", 0.4698, 0.2834, 0.0321], ["C", "2i", 0.4666, 0.2907, 0.6655], ["H", "2i", 0.0448, 0.5721, 0.877], ["H", "2i", -0.03, 0.114, 0.0794], ["H", "2i", 0.0504, 0.8692, 0.4916], ["H", "2i", 0.1329, 1.0359, 0.1569], ["H", "2i", 0.1078, 0.0381, 0.6807], ["H", "2i", 0.1342, 0.4476, 0.5602], ["H", "2i", 0.1158, 1.063, 0.8625], ["H", "2i", 0.1748, 0.686, 0.0833], ["H", "2i", 0.2505, 0.5892, 0.4229], ["H", "2i", 0.2575, 0.3921, 0.0003], ["H", "2i", 0.3234, 0.8288, 0.9136], ["H", "2i", 0.3126, 0.7834, 0.7137], ["H", "2i", 0.4045, 0.8696, 0.1735], ["H", "2i", 0.4033, 0.152, 0.6326], ["H", "2i", 0.377, 0.323, 0.7083], ["H", "2i", 0.4766, 0.3397, 0.3406], ["H", "2i", 0.4663, 0.2677, 0.9449], ["H", "2i", 0.4572, 0.3488, 0.5929], ["O", "2i", 0.0539, 0.4032, 0.1023], ["Cl", "2i", 0.0428, 0.3457, 0.7645], ["Cl", "2i", 0.3211, 0.9382, 0.3764]], "relaxed_in": "r²SCAN+rVV10", "starting_structure": "a measured one from the Crystallography Open Database"}, "values": {"band_gap_eV": 5.11, "gap_type": "indirect", "valence_top_at": "zone-boundary point k = (0.5, −0.5, 0)", "conduction_bottom_at": "zone-boundary point k = (0.5, 0, −0.5)", "least_direct_gap_eV": 5.14, "least_direct_gap_at": "zone-boundary point k = (0.5, 0, −0.5)", "band_gap_with_spin_orbit_eV": 5.11}, "ground_state": {"method": "r²SCAN+rVV10", "program": "dft", "energy_above_hull_meV_per_atom": 189, "band_gap_eV": 4.31, "magnetic_order": "none"}, "notes_on_the_results": {"notes": ["Spin–orbit coupling doesn't change the gap in r²SCAN on this structure, and so is taken not to change HSE06's.", "The remaining notes are on the crystal's structure and ground state.", "Its volume ends 8% smaller than in the measured structure from which it began. The calculation leaves out thermal and zero-point expansion."]}, "run_times": {"this_property": ["HSE06 single point with band energies (78 atoms, 12 k-points, bands at 8 k-points): 53 s on 32 vCPUs (Intel Xeon).", "r²SCAN single point, 2 runs (78 atoms): 18 s (18 k-points) and 35 s (60 k-points) on 16 vCPUs (Intel Xeon).", "r²SCAN single point with band energies, 3 runs (78 atoms, 18 k-points): from 19 s (bands at 15 k-points) to 59 s (bands at 96 k-points) on 16 vCPUs (Intel Xeon), summing to 2.0 min.", "r²SCAN+SOC single point with band energies (78 atoms, 18 k-points, with a search for the band edges over many further k-points): 41 s on 16 vCPUs (Intel Xeon).", "Together these used 86 vCPU-minutes.", "Of these, the runs added for a study of the band edges with spin–orbit coupling (methods run: r²SCAN, r²SCAN+SOC) used 58 vCPU-minutes.", "A calculation may also rest on runs that weren't added for it."]}}